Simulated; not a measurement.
{"formula": "Cs3Pu2Br7", "space_group": "Cmmm", "property": "magnetic ground state among collinear orders", "method": {"name": "r²SCAN+rVV10", "program": "dft", "known_error": "On compounds of Ce, Yb and the actinides in our tests, it told rightly whether a magnet has a net moment or is an antiferromagnet in 29 of 41, and gave moments to 30 of 43 that have no magnetic order."}, "notes": ["The moments are spins alone, and a site's is that within a sphere whose radius is about 0.4 of its atom's shortest bond.", "The values with spin–orbit coupling rest on a further run, with no atom moved and the spins started along c. All the others leave it out. A small change in an actinide's spin doesn't show that the coupling matters little.", "The polarisation is averaged over about 0.1 eV.", "A partly filled 5f shell has several states in r²SCAN, and a calculation can end in one that is up to 0.1 eV per atom above the lowest, with another gap and another ranking of the magnetic orders. In our tests, r²SCAN's volumes for metals with moments on plutonium ran from 6% too small to 10% too large. In our tests, r²SCAN put plutonium's dihalides, Pu₂Cl₅ and Pu₂Br₅ 50 to 150 meV per atom below mixtures of the metal and the trihalide. That is doubtful, since a study of the phase diagram of Pu and PuCl₃ found no lower chloride (Los Alamos report LADC-5728).", "The moments on plutonium are the spins alone, without the orbital moment, which opposes the spin and is usually as large or larger. The real moments on plutonium, and their order, may be quite different, and in many such metals they vanish. With five 5f electrons plutonium's real moment is about 1 μB at most, and with six it is zero, so a larger spin here doesn't mean a larger real moment.", "Without a U, r²SCAN+rVV10 can turn an insulating oxide or halide with moments into a metal.", "r²SCAN+rVV10 can give a metal moments that are too large, or that the real one lacks, and can choose the wrong order."], "caution": "Some of these results are doubtful; see the notes after them.", "structure": {"cell": {"a": 5.889, "b": 28.081, "c": 5.759}, "sites": [["Cs", "2a", 0, 0, 0], ["Cs", "4i", 0, 0.1871, 0], ["Pu", "4j", 0, 0.3944, 0.5], ["Br", "2c", 0.5, 0, 0.5], ["Br", "4i", 0, 0.3999, 0], ["Br", "4j", 0, 0.0991, 0.5], ["Br", "4j", 0, 0.291, 0.5]], "relaxed_in": "r²SCAN+rVV10", "starting_structure": "a calculated one from the Alexandria database"}, "values": {"magnetic_order": "ferromagnetic", "kind_of_order_is_decided_in_this_method": false, "net_moment_μB_per_formula_unit": 12.0, "magnetisation_T": 0.29, "site_moments_μB": {"Pu": 5.41}, "spin_polarisation_at_fermi_level_percent": 94, "with_spin_orbit": {"sizes_of_spin_moments_μB": {"Pu": 5.22}, "net_spin_moment_μB_per_formula_unit": 11.68}, "without_it_on_the_same_k_points": {"sizes_of_spin_moments_μB": {"Pu": 5.41}, "net_spin_moment_μB_per_formula_unit": 12.0}, "list_of_orders": [{"order": "spins opposed in none of the Pu–Pu pairs at 5.76 Å, half at 5.89 Å, half at 5.93 Å and 3/4 at 8.63 Å", "energy_meV_per_magnetic_atom": -36}, {"order": "parallel spins", "energy_meV_per_magnetic_atom": 0}, {"order": "spins opposed in none of the Pu–Pu pairs at 5.76 Å, none at 5.89 Å, none at 5.93 Å and all at 8.63 Å", "energy_meV_per_magnetic_atom": 0.6}, {"order": "spins opposed in none of the Pu–Pu pairs at 5.76 Å, none at 5.89 Å, all at 5.93 Å and none at 8.63 Å", "energy_meV_per_magnetic_atom": 0.9}, {"order": "spins opposed in all of the Pu–Pu pairs at 5.76 Å, all at 5.89 Å, all at 5.93 Å and half at 8.63 Å", "energy_meV_per_magnetic_atom": 43}]}, "ground_state": {"method": "r²SCAN+rVV10", "program": "dft", "energy_above_hull_meV_per_atom": 55}, "notes_on_the_results": {"notes": ["By their coarse meshes of k-points, the list's energies can be several meV off.", "The magnetic order is undecided, since the states that were compared may fill their orbitals differently. The values are for the one that ends lowest. The pairs that Br bridges at over 140° are Pu–Br–Pu at 5.76 to 5.93 Å (173 to 180°).", "This is the lowest state found from 13 collinear starts. The list's distances and energies, per Pu, are from rougher runs with fewer k-points, on the structure relaxed from parallel spins. With the two compared states relaxed and with the full k-points, the best other state lies 7.0 meV per Pu higher. The list leaves out further states, from +1.1 up.", "The rougher runs and the final ones disagree by far more than their k-points explain, so they probably reached different fillings of the orbitals. So the differences from parallel spins in the list aren't couplings of the spins, and the order is in doubt.", "The minority spin has a gap of 4.51 eV, with the Fermi level within 0.05 eV of its upper edge. DFT can miss strong correlation in the 5f bands of plutonium, so the real states at the Fermi level may be quite different.", "Spin–orbit coupling takes the ground state's density of states at the Fermi level from 0.11 to 0.23 per eV per atom."]}}